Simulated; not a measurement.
{"formula": "SrLaTcN4", "space_group": "P2_1/m", "property": "Bader charges", "method": {"name": "r²SCAN, with Bader's analysis of the density", "program": "our DFT code", "known_error": "In our tests on over 100 crystals, our DFT code's and VASP's mean charges of an element differed by 0.01 e in the median, and by about 0.3 e at most, in perchlorates, where our DFT code's match a calculation with all the electrons."}, "notes": ["Sites are numbered by element in the order of the structure's list, and are given only where an element's atoms differ by 0.05 e or more.", "A Bader charge is not an oxidation state: in a salt it's usually smaller, and in an alloy it also counts how the atoms share the space.", "Our own script averages the atoms' charges, and gives any maximum of the density on a bond between two like atoms of a non-metal or metalloid to those atoms.", "The remaining notes are on the crystal's structure and ground state.", "The gap in r²SCAN is typically 20 to 30% too narrow, by our tests."], "values": {"mean_charges_e": {"Sr": 1.59, "La": 1.94, "Tc": 1.88, "N": -1.35}, "charges_of_unlike_sites_e": {"N1": -1.3, "N2": -1.39, "N3": -1.37}, "mean_basin_volumes_Å3": {"Sr": 18.6, "La": 19.4, "Tc": 11.5, "N": 17.8}}, "structure": {"cell": {"a": 6.074, "b": 5.805, "c": 7.159, "beta": 107.26}, "sites": [["Sr", "2e", 0.2125, 0.25, 0.4284], ["La", "2e", 0.2838, 0.25, 0.9512], ["Tc", "2e", 0.7391, 0.25, 0.8042], ["N", "2e", 0.9142, 0.25, 0.0538], ["N", "2e", 0.9348, 0.25, 0.6574], ["N", "4f", 0.4514, 0.5052, 0.2359]], "relaxed_in": "r²SCAN", "starting_structure": "a calculated one from the Alexandria database"}, "ground_state": {"method": "r²SCAN", "program": "our DFT code", "energy_above_hull_meV_per_atom": 0, "magnetic_order": "none"}, "run_times": {"this_property": ["Our DFT code, r²SCAN single point with Bader charges (14 atoms, 160 k-points): 78 s on 4 vCPUs (Intel Xeon)."]}}